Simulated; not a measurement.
{"formula": "Na2In2GeS6", "space_group": "Cc", "property": "spin–orbit splittings at the band edges", "method": {"name": "r²SCAN with spin–orbit coupling", "program": "dft", "known_error": "In our tests on 11 semiconductors with no atom heavier than tellurium, r²SCAN's split-off energies were typically 5% under the measured ones (in Carrier and Wei, arXiv:cond-mat/0403409), while its gaps are usually too narrow, and its spin splittings have had only one test against measurement (Sakano et al., arXiv:1205.3005)."}, "notes": ["The bands, and so the gap, were made self-consistent with spin–orbit coupling, with no atom moved.", "Coordinates of k are in the reciprocal axes of the conventional cell.", "The remaining notes are on the crystal's structure and ground state.", "The gap in r²SCAN+rVV10 is typically 20 to 30% too narrow, by our tests."], "structure": {"cell": {"a": 12.164, "b": 7.771, "c": 12.294, "beta": 109.05}, "sites": [["Na", "4a", 0, 0.0754, 0], ["Na", "4a", 0.2203, 0.3023, 0.6684], ["In", "4a", 0.0396, 0.4184, 0.3131], ["In", "4a", 0.3543, 0.0649, 0.0073], ["Ge", "4a", 0.2927, 0.2241, 0.2538], ["S", "4a", 0.02, 0.2758, 0.4832], ["S", "4a", 0.2156, 0.0022, 0.8099], ["S", "4a", 0.2173, 0.2526, 0.0655], ["S", "4a", 0.251, 0.4558, 0.3399], ["S", "4a", 0.4169, 0.1965, 0.626], ["S", "4a", 0.4843, 0.2294, 0.3021]], "relaxed_in": "r²SCAN+rVV10", "starting_structure": "a measured one from the Crystallography Open Database"}, "values": {"r²SCAN_gap_without_the_coupling_eV": 2.75, "r²SCAN_gap_with_the_coupling_eV": 2.74, "valence_top_at": "near k = (0, 0.11, 0)", "conduction_bottom_at": "Γ", "valence_spin_splitting_meV": 6, "valence_spin_splitting_coefficient_α_eV_Å": 0.12, "conduction_spin_splitting_meV": 0, "conduction_spin_splitting_coefficient_α_eV_Å": "under 0.05"}, "measured": ["Measured: band gap 3.17 eV (powder, 298 K, UV-vis diffuse reflectance)."], "ground_state": {"method": "r²SCAN+rVV10", "program": "dft", "energy_above_hull_meV_per_atom": 9, "magnetic_order": "none"}, "notes_on_the_results": {"notes": ["Without the coupling, neither edge is a threefold level that lies clear of the other bands, so no split-off energy is given.", "Spins at the valence edge: the band's two branches lie 6.5 meV apart. The edge lies 0.090 Å⁻¹ from Γ, where time reversal makes them meet, and 2.9 meV higher than the band there. Near Γ they part by 2αk, with a linear coefficient α of 0.12 eV Å along [2 0 −1], under 0.05 along [0 1 0], and next to nothing at right angles to both. The edge was found in a direction in which α is under 0.05 eV Å. The spins mix Rashba's pattern with Dresselhaus's. Their component along any one axis makes up at most 89% of their squared length, with each direction of k weighted by its splitting squared. Rashba's pattern makes up 81% of the spins' squared length, with the same weights.", "Spins at the conduction edge: the band's two branches lie within 1 meV of each other. Near Γ they have no splitting that is linear in k, or one with a coefficient under 0.05 eV Å. The fit gives about 0.009, which is too small to be resolved here."]}, "run_times": {"this_property": ["r²SCAN single point (22 atoms, 24 k-points): 22 s on 4 vCPUs (AMD EPYC).", "r²SCAN single point (22 atoms, 75 k-points): 23 s on 16 vCPUs (AMD EPYC).", "r²SCAN single point with band energies (22 atoms, 24 k-points, bands at 54 k-points): 17 s on 16 vCPUs (AMD EPYC).", "r²SCAN single point with band energies (22 atoms, 24 k-points, bands at 5 k-points): 23 s on 4 vCPUs (AMD EPYC).", "r²SCAN+SOC single point with band energies (22 atoms, 24 k-points, with a search for the band edges over many further k-points): 94 s on 16 vCPUs (AMD EPYC).", "Together these used 39 vCPU-minutes."]}}